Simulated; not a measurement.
{"formula": "Rb4AgAuSb2", "space_group": "C2/m", "property": "band gap", "method": {"name": "HSE06, without phonons or spin–orbit coupling, but for the values that name the coupling", "program": "dft", "known_error": "In our tests on 80 compounds of Cu or Ag, HSE06 missed the measured gap by 0.35 eV on average, and was usually too narrow."}, "notes": ["The change that spin–orbit coupling makes to the gap is from HSE06 made self-consistent with it.", "Coordinates of k are in the reciprocal axes of the conventional cell."], "values": {"band_gap_eV": 1.72, "gap_type": "indirect, but nearly direct", "valence_top_at": "zone-boundary point k = (0, 1, 0)", "conduction_bottom_at": "Γ", "least_direct_gap_eV": 1.75, "least_direct_gap_at": "Γ", "band_gap_with_spin_orbit_eV": 1.67, "least_direct_gap_with_spin_orbit_eV": 1.7}, "structure": {"cell": {"a": 8.196, "b": 10.88, "c": 6.551, "beta": 90.51}, "sites": [["Rb", "8j", 0.1587, 0.3308, 0.7459], ["Ag", "2a", 0, 0, 0], ["Au", "2c", 0, 0, 0.5], ["Sb", "4i", 0.258, 0, 0.7504]], "relaxed_in": "r²SCAN+rVV10", "starting_structure": "a calculated one from the Open Quantum Materials Database"}, "ground_state": {"method": "r²SCAN+rVV10", "program": "dft", "energy_above_hull_meV_per_atom": 0, "band_gap_eV": 1.41, "band_gap_with_spin_orbit_eV": 1.36, "magnetic_order": "none"}, "run_times": {"this_property": ["HSE06 single point with band energies (8 atoms, 60 k-points, bands at 4 k-points): 13 s on 16 vCPUs (AMD EPYC).", "HSE06 single point (8 atoms, 16 k-points): 8 s on 16 vCPUs (Intel Xeon).", "HSE06+SOC single point (8 atoms, 16 k-points): 31 s on 16 vCPUs (AMD EPYC).", "Together these used 14 vCPU-minutes."]}}